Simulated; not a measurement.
{"formula": "KZn(BH4)3", "space_group": "R3", "property": "Bader charges", "method": {"name": "r²SCAN, with Bader's analysis of the density", "program": "our DFT code", "known_error": "In our tests on over 100 crystals, our DFT code's and VASP's mean charges of an element differed by 0.01 e in the median, and by about 0.3 e at most, in perchlorates, where our DFT code's match a calculation with all the electrons."}, "notes": ["A Bader charge is not an oxidation state: in a salt it's usually smaller, and in an alloy it also counts how the atoms share the space.", "Our own script averages the atoms' charges, and gives any maximum of the density on a bond between two like atoms of a non-metal or metalloid to those atoms.", "The remaining notes are on the crystal's structure and ground state.", "The gap in r²SCAN is typically 20 to 30% too narrow, by our tests."], "caution": "The crystal's structure or ground state is in some doubt; see the notes after the results.", "values": {"mean_charges_e": {"K": 0.89, "Zn": 1.07, "B": 1.78, "H": -0.61}, "mean_basin_volumes_Å3": {"K": 22.5, "Zn": 12.7, "B": 4.0, "H": 11.2}}, "structure": {"cell": {"a": 7.549, "c": 11.835}, "sites": [["K", "3a", 0, 0, -0.0112], ["Zn", "3a", 0, 0, 0.4935], ["B", "9b", 0.0306, 0.3882, 0.1545], ["H", "9b", 0.047, 0.2242, 0.576], ["H", "9b", 0.1171, 0.4401, 0.8441], ["H", "9b", 0.1519, 0.4469, 0.0731], ["H", "9b", 0.1882, 0.4432, 0.4609]], "relaxed_in": "r²SCAN", "starting_structure": "a measured one from the Crystallography Open Database"}, "ground_state": {"method": "r²SCAN", "program": "our DFT code", "energy_above_hull_meV_per_atom": 16, "magnetic_order": "none"}, "notes_on_the_results": {"notes": ["The basins leave out 7% of the cell, where the density is under 0.001 electrons per bohr³.", "The remaining notes are on the crystal's structure and ground state.", "Its volume ends 6% larger and its cell's c ends 8% longer than in the measured structure from which it began, which is beyond the usual error."]}, "run_times": {"this_property": ["Our DFT code, r²SCAN single point with Bader charges (17 atoms, 200 k-points): 25 s on 4 vCPUs (AMD EPYC)."]}}